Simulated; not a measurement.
{"title": "HF breaking the last Si–N back bond of (*N)SiF₃, with H₂O as the proton's relay, on β-Si₃N₄(10-10) with 4.5 NH₂ and 4.5 NH per nm² (after 2 HF)", "sort": "cleavage of the last back bond", "process": "chemical etching, by neutral molecules or atoms in a vacuum, with no ions, light or solvent", "equation": "(*N)SiF₃ + HF(g) + H₂O(g) → *NH + H₂O(g) + SiF₄(g)", "notation": "A star marks an atom that is bound to the rest of the solid, a dot a dangling bond, and (g) one molecule or atom in the gas.", "surface": "β-Si₃N₄(10-10) with 4.5 NH₂ and 4.5 NH per nm². On the reacting Si atom, F took the place of NH₂. The surface had already been through (*N)₃SiF + HF(g) → (*N)₂SiF₂ + *NH. Then came (*N)₂SiF₂ + HF(g) → (*N)SiF₃ + *NH. Each earlier step gave the lowest such product that a search found, whatever its barrier. The reacting atom also has a dative bond to *NH₂, which the step's equation leaves out.", "molecules": ["HF, hydrogen fluoride", "H₂O, water"], "series": [{"series": "A molecule breaks one of a surface atom's bonds (the etchant: HF; the surface: β-Si₃N₄(10-10) with 4.5 NH₂ and 4.5 NH per nm²; the site: 1; the bond: to *N (a back bond); the atom's end groups: F₃; the atom's bonds to the solid: 1; the earlier steps: 2 × HF)", "what_changes": "the proton's relay", "here": "H₂O"}, {"series": "A molecule breaks one of a surface atom's bonds (the etchant: HF; the proton's relay: H₂O; the atom's end groups: F₃; the atom's bonds to the solid: 1; the earlier steps: 2 × HF; the kind of bond: one to the solid)", "what_changes": "the surface and its site", "here": "β-Si₃N₄(10-10) with 4.5 NH₂ and 4.5 NH per nm²; site 1; (*N)SiF₃; bond to *N (a back bond)"}, {"series": "A molecule breaks one of a surface atom's bonds (the etchant: HF; the proton's relay: H₂O; the surface: β-Si₃N₄(10-10) with 4.5 NH₂ and 4.5 NH per nm²; the site: 1; the atom's end groups at first: F; the kind of bond: one to the solid; the earlier steps' gas: HF)", "what_changes": "the number of earlier steps on that atom", "here": "2, (*N)SiF₃, bond to *N (a back bond)"}], "method": {"slab": "The slab was cut from the bulk crystal, with six planes of Si. Its lowest layers are held at the bulk's places, and their cut bonds are capped with H. Its top was annealed with the learned potential PET-MAD-S 1.6, and r²SCAN+rVV10 then chose among several forms. For this record DFT relaxed all but the 48 held atoms of the slab's 122 (Si₃₆N₅₃H₃₀F₃), in a periodic cell of 11.56 by 11.56 Å at 98° (1.32 nm²) that is 25 Å high. The cell's sides and the held atoms' places were set beforehand, with our DFT code, another plane-wave PAW code.", "dft": "Plane-wave PAW DFT in VASP 6.6.1, with a cutoff of 500 eV, the Γ point alone, Gaussian smearing of 0.01 eV and a dipole correction. Each gas is one molecule in a box, at the same cutoff. The PAW datasets are VASP's F_GW_new, H_GW, N_GW_new, O_GW_new and Si, whose projectors are applied in real space on slabs. Structures were converged on r²SCAN+rVV10's own forces, to 0.03 eV/Å unless a doubt says otherwise, by our optimiser, in which a learned potential only chooses the next point. Each energy is then a single point from a fresh start, with its total moment held at a whole number. Where a closed shell on a slab had orbitals that polarise easily, or a narrow gap, a start with opposed moments was tried too, and a triplet if that won, if the gap was narrow or, in r²SCAN+rVV10, if one atom had filled and empty levels close together. A molecule with a small gap was tried at other total moments. Other methods began from r²SCAN+rVV10's moments, and on a slab kept an open shell's total. The lowest state is given, and that search can miss a lower one. The values in HSE06-D3(BJ), rev-vdW-DF2 and RPBE are such single points on r²SCAN+rVV10's structures, and not those methods' own minima or saddles. RPBE has no dispersion term, so can put a state that dispersion binds, as it does a large adsorbed molecule, far too high. Short launches in RPBE start each run, seed its spins, and print the charges of r²SCAN+rVV10's orbitals, which they then hold still. Their energies and forces, of which VASP can warn, aren't used. HSE06's exact exchange is on VASP's coarser grid (PRECFOCK = Fast), which by an estimate puts about 1% of such cases off by 0.02 to 0.05 eV, or over 10% of a small value.", "search": "Paths were searched with the potential PET-MAD (PET-MAD-S 1.6, learned from r²SCAN without spin), with D3(BJ) added. From 1 choice of reacting atoms it relaxed 178 poses with the bonds half made, tried to climb from 26 of them to saddles, and drove the bonds from 16 other starts, and found 8 paths, repeats included. 2 of the lowest paths were then tried in DFT. The record gives one that runs downhill from the gas if there is one, and otherwise the lowest, preferring those without side reactions. Each saddle has a negative curvature in DFT, and was followed down on both sides. A lower path, or another reaction altogether, may exist. Any barrier between the gas and the path's start wasn't searched for in DFT. Beside those counts, a second search from 38 new starts, with another learned potential, offered DFT two further paths. The path that is given came from it. The lowest product was also sought by a second search, from new starts. Adsorbed forms were then sought again, by 350 relaxations on PET-MAD, this time also keeping those in which a proton passes to a base. Some began on the nearby NH₂ groups, which was only tried for hydrogen halides. DFT relaxed 2 of the new forms, which gave the adsorbed complex.", "clusters": "A value “on a cluster” is the slab's in HSE06-D3(BJ), plus the named method's less HSE06-D3(BJ)'s on H12F4N4OSi3, which is cut from each structure around the reacting atoms, with H on its 7 cut bonds. A gas is its own cluster. Those runs are PySCF's, all-electron and scalar-relativistic (X2C), with density fitting and no counterpoise correction. The functionals are in x2c-TZVPPall with added diffuse functions, and the VV10 and rVV10 terms are evaluated on densities that were converged without them. Whatever the cluster leaves out, such as most of a molecule's binding by dispersion, stays the hybrid's. As a test of the cut, the change from r²SCAN+rVV10 to HSE06-D3(BJ) in the barrier differs by 0.02 eV between cluster and slab, or 2% of that value. In six steps of deposition, ωB97M-V's values on a cluster lay a mean 0.07 eV (6%) from its values on the whole slab in our DFT code, mostly binding more, and 0.19 eV (25%) for one adsorption.", "zero_point_terms": "They are harmonic, from the vibrations of 15 atoms at and around the reacting bonds, with all the others held. DFT's are from central differences of 0.03 Å, which soften the turning of an X–H, so that a free H₂'s or HF's reads up to about 200i cm⁻¹. "}, "known_errors": ["Where 17 saddles from the same search were set against experiments, mostly for small molecules on silicon and metals, r²SCAN+rVV10's energy from the gas was off by 0.38 eV on average (70% of their mean size), and too low in 16. Against seven measured activation energies of eliminations from silanes, halodisilanes and germanes in the gas, r²SCAN+rVV10 with zero-point terms was off by 0.18 eV on average (8%), and missed our mark on the changes between like reactions (0.28 eV off, or about 100% of their mean size). On those molecules ωB97M-V (7%) and CCSD(T) (5%) met our marks. The highest step of one atom's removal didn't predict the measured activation energies of eight whole etches of Si and SiO₂, and missed our mark. Three of those, all by halogens or their atoms, had a stage for which no path to a stable product was found, and the other five were off by 0.8 eV on average (about 80%). These checks, and any counts of repeated searches, are from calculations in our DFT code, another code. The quickest 26 of 28 steps that were searched afresh in both codes had the same sort of outcome, though in one a search found only a part of the path. Their r²SCAN+rVV10 barriers and other energies differed by a mean 0.018 eV (under 2%), and by at most 0.05 eV but for two reaction energies (0.13 and 0.28 eV), whose searches probably found different products. The other 2 weren't compared.", "In a random 44 steps with a whole barrier, a harder search from another seed moved that by a mean 0.04 eV (3%), and lowered no highest saddle by over 0.05 eV, but in two it found only a barrier 0.3 or 0.5 eV (5 or 48%) higher. Of eight with a partial or stray path, it lowered one by 1.05 eV (75% of those barriers' mean). Of 11 with no barrier, it gave a saddle in one. ", "Energies are electronic ones, extrapolated to no smearing, with no zero-point, thermal or entropy terms and no spin–orbit coupling. They hold for this slab and coverage, and the slab's size wasn't varied for this case.", "A lower adsorbed form may still lie nearby. ", "A surface that earlier steps prepared may not be in its lowest form. "], "reacting_bonds": {"mechanism_searched": "The reacting Si atom gains F, and the N atom from which it parts gains H. The proton goes by way of H₂O, which takes it and gives up one of its own.", "site_and_mechanism": "by a relay", "bonds_to_form": ["Si79–F123", "O125–H124", "N69–H126"], "bonds_to_break": ["F123–H124", "O125–H126", "Si79–N69"], "bonds_free_to_break_or_stay": ["Si79–N104"]}, "outcome": "Two saddles were found on the path. The step's largest rise is from the path's end to the products apart.", "values": [{"quantity": "barrier", "definition": "The energy of saddle 1 less that of the adsorbed complex. It's the path's largest rise from a minimum to a later saddle. The path itself starts 0.34 eV above the latter, and no barrier between those two was calculated.", "eV": {"r²SCAN+rVV10": 1.07, "HSE06-D3(BJ)": 1.19, "rev-vdW-DF2": 1.05, "RPBE": 1.19, "ωB97M-V on a cluster": 1.24}, "agreement": "The slab's 3 methods with dispersion span 0.14 eV, or 13% of r²SCAN+rVV10's value.", "zero_point_term_to_add_eV": {"r²SCAN+rVV10": -0.06}}, {"quantity": "saddle's energy from the gas", "definition": "The energy of saddle 1 less that of the reactants apart. It's negative where the saddle lies below the gas's level.", "eV": {"r²SCAN+rVV10": -0.5, "HSE06-D3(BJ)": -0.25, "rev-vdW-DF2": -0.43, "RPBE": 0.49, "ωB97M-V on a cluster": -0.21}, "agreement": "The slab's 3 methods with dispersion agree on the sign, and span 0.25 eV, or 50% of r²SCAN+rVV10's value. RPBE, without dispersion, has the opposite sign to r²SCAN+rVV10.", "zero_point_term_to_add_eV": {"r²SCAN+rVV10": 0.1}}, {"quantity": "reverse barrier", "definition": "The energy of saddle 1 less that of the path's end. It's the largest such rise on the way back from the path's end.", "eV": {"r²SCAN+rVV10": 1.5, "HSE06-D3(BJ)": 1.5, "rev-vdW-DF2": 1.37, "RPBE": 1.8, "ωB97M-V on a cluster": 1.64}, "agreement": "The slab's 3 methods with dispersion span 0.13 eV, or 9% of r²SCAN+rVV10's value.", "zero_point_term_to_add_eV": {"r²SCAN+rVV10": -0.12}}, {"quantity": "largest rise", "definition": "Each method's own largest rise from one state to a later one, between the reactants and the products, among the states that it calculated. In r²SCAN+rVV10 it's from the path's end to the products apart.", "eV": {"r²SCAN+rVV10": 1.6, "HSE06-D3(BJ)": 1.51, "rev-vdW-DF2": 1.43, "RPBE": 1.19, "ωB97M-V on a cluster": 1.55}, "agreement": "The slab's 3 methods with dispersion span 0.17 eV, or 11% of r²SCAN+rVV10's value.", "zero_point_term_to_add_eV": {"r²SCAN+rVV10": -0.17}}, {"quantity": "adsorption energy", "definition": "The energy of the adsorbed complex less that of the reactants apart. It's negative where the gas binds, before it reacts. Only places near the reacting sites were searched.", "eV": {"r²SCAN+rVV10": -1.57, "HSE06-D3(BJ)": -1.45, "rev-vdW-DF2": -1.48, "RPBE": -0.71, "ωB97M-V on a cluster": -1.46}, "agreement": "The slab's 3 methods with dispersion agree on the sign, and span 0.12 eV, or 8% of r²SCAN+rVV10's value. RPBE, without dispersion, has the same sign as r²SCAN+rVV10.", "zero_point_term_to_add_eV": {"r²SCAN+rVV10": 0.16}}, {"quantity": "reaction energy", "definition": "The energy of the products apart less that of the reactants apart. It's negative where the step releases energy. The surface after was relaxed from this path's end, and may not be in its lowest form.", "eV": {"r²SCAN+rVV10": -0.4, "HSE06-D3(BJ)": -0.24, "rev-vdW-DF2": -0.38, "RPBE": -1.07, "ωB97M-V on a cluster": -0.31}, "agreement": "The slab's 3 methods with dispersion agree on the sign, and span 0.16 eV, or 40% of r²SCAN+rVV10's value. RPBE, without dispersion, has the same sign as r²SCAN+rVV10.", "zero_point_term_to_add_eV": {"r²SCAN+rVV10": 0.04}}, {"quantity": "reaction energy before anything leaves", "definition": "The energy of the path's end less that of the reactants apart.", "eV": {"r²SCAN+rVV10": -2.0, "HSE06-D3(BJ)": -1.75, "rev-vdW-DF2": -1.8, "RPBE": -1.31, "ωB97M-V on a cluster": -1.86}, "agreement": "The slab's 3 methods with dispersion agree on the sign, and span 0.25 eV, or 12% of r²SCAN+rVV10's value. RPBE, without dispersion, has the same sign as r²SCAN+rVV10.", "zero_point_term_to_add_eV": {"r²SCAN+rVV10": 0.22}}, {"quantity": "desorption energy of what leaves", "definition": "The energy of the products apart less that of the path's end. It includes the surface's relaxation afterwards, and no barrier to it was searched for.", "eV": {"r²SCAN+rVV10": 1.6, "HSE06-D3(BJ)": 1.51, "rev-vdW-DF2": 1.43, "RPBE": 0.24, "ωB97M-V on a cluster": 1.55}, "agreement": "The slab's 3 methods with dispersion agree on the sign, and span 0.17 eV, or 11% of r²SCAN+rVV10's value. RPBE, without dispersion, has the same sign as r²SCAN+rVV10.", "zero_point_term_to_add_eV": {"r²SCAN+rVV10": -0.17}}], "rate_constants": {"about": "log₁₀ of rates in s⁻¹ over one saddle at one site, by harmonic transition-state theory. Each takes its method's energies, and r²SCAN+rVV10's quantum vibrations of the atoms that the zero-point terms cover, with those under 50 cm⁻¹ raised to that. The spread is that of the methods with dispersion. It isn't the whole error, since tunnelling, other paths, anharmonic motion and the other atoms' entropy are left out. None is given where a barrier is too low for the theory, or from a molecule that the method binds by under 3kT. They haven't been checked against measurements, and aren't rates of growth or etching.", "tables": [{"of": "From the adsorbed complex over saddle 1. The molecule can desorb instead, so this doesn't rank gases by how readily they react. Another stretch of the step rises by more than this barrier, so the whole step can be slower.", "rates": [{"celsius": 25, "log10_per_second": {"r²SCAN+rVV10": -4.8, "HSE06-D3(BJ)": -6.9, "rev-vdW-DF2": -4.4, "RPBE": -6.9, "ωB97M-V on a cluster": -7.7}, "spread_in_decades": 3.3}, {"celsius": 250, "log10_per_second": {"r²SCAN+rVV10": 2.6, "HSE06-D3(BJ)": 1.3, "rev-vdW-DF2": 2.8, "RPBE": 1.4, "ωB97M-V on a cluster": 0.9}, "spread_in_decades": 1.9}, {"celsius": 600, "log10_per_second": {"r²SCAN+rVV10": 6.4, "HSE06-D3(BJ)": 5.7, "rev-vdW-DF2": 6.5, "RPBE": 5.7, "ωB97M-V on a cluster": 5.4}, "spread_in_decades": 1.1}]}, {"of": "Backwards from the path's end over saddle 1. The molecule can desorb instead, so this doesn't rank gases by how readily they react.", "rates": [{"celsius": 25, "log10_per_second": {"r²SCAN+rVV10": -11.6, "HSE06-D3(BJ)": -11.5, "rev-vdW-DF2": -9.4, "RPBE": null, "ωB97M-V on a cluster": -14.0}, "spread_in_decades": 4.6}, {"celsius": 250, "log10_per_second": {"r²SCAN+rVV10": -1.6, "HSE06-D3(BJ)": -1.6, "rev-vdW-DF2": -0.4, "RPBE": null, "ωB97M-V on a cluster": -3.0}, "spread_in_decades": 2.6}, {"celsius": 600, "log10_per_second": {"r²SCAN+rVV10": 3.6, "HSE06-D3(BJ)": 3.7, "rev-vdW-DF2": 4.4, "RPBE": null, "ωB97M-V on a cluster": 2.8}, "spread_in_decades": 1.6}]}]}, "notes": ["Where two minima follow each other on the path, the saddle between them wasn't located. They can differ in conformation or in bonding.", "A separate search over sites and conformers found no product of this equation alone that lies more than 0.05 eV below this path's."], "states": {"about": "All of these are r²SCAN+rVV10's, unless a key names another method. An atom's number is its place in the cell, and a bonded neighbour is any atom within about 1.3 times the sum of the covalent radii, which at a saddle can be a mere contact. Energies count from the surface before the step, with any arriving gas far away. An imaginary wavenumber is from DFT's curvature along a direction that the optimiser's model gave, so its size is roughly a lower limit. Stiff vibrations are the harmonic ones above 1300 cm⁻¹, of the atoms around the reacting bonds alone. A slab's gap and edges are those of the whole thin slab at its k-points, surface states and underside included, so they aren't the material's own. Where a molecule has no bound empty level, its LUMO is a state of its box. The dipole is the whole cell's, and is positive where its positive end is on top. Bader's charges are from VASP's smooth valence density, in basins that critic2 found, and in tests lay up to 0.23 e from those of our DFT code (about 6% of Si's, and 10% of H's). ", "in_order": [{"state": "the surface before the step", "is": "a minimum", "lengths_Å": {"Si79–N69": 1.77, "Si79–N104": 1.95}, "stiff_vibrations_per_cm": [1592, 3389, 3521], "bonded_neighbours_Å": {"N69": "Si81 1.71, Si51 1.76, Si79 1.77", "Si79": "F118 1.61, F119 1.62, F121 1.65, N69 1.77, N104 1.95", "N104": "H114 1.02, H111 1.02, Si81 1.80, Si79 1.95"}, "bader_charges_e": {"N69": -2.29, "Si79": 3.23, "N104": -1.74}, "gap_eV": {"r²SCAN+rVV10": 4.09, "HSE06-D3(BJ)": 4.7}, "band_edges_from_the_vacuum_eV": {"r²SCAN+rVV10": {"highest_filled": -4.98, "lowest_empty": -0.89}, "HSE06-D3(BJ)": {"highest_filled": -5.64, "lowest_empty": -0.94}}, "dipole_e_Å": 0.46, "angles_deg": {"Si79–N104–Si81": 89}}, {"state": "the first arriving gas", "is": "a molecule of HF", "lengths_Å": {"F123–H124": 0.92}, "stiff_vibrations_per_cm": [4055], "bonded_neighbours_Å": {"F123": "H124 0.92", "H124": "F123 0.92"}, "bader_charges_e": {"F123": -0.77, "H124": 0.77}, "homo_lumo_gap_eV": {"r²SCAN+rVV10": 9.72, "HSE06-D3(BJ)": 10.73}}, {"state": "the second arriving gas", "is": "a molecule of H₂O", "lengths_Å": {"O125–H126": 0.96}, "stiff_vibrations_per_cm": [1629, 3778, 3882], "bonded_neighbours_Å": {"O125": "H126 0.96, H127 0.96", "H126": "O125 0.96"}, "bader_charges_e": {"O125": -1.25, "H126": 0.62}, "homo_lumo_gap_eV": {"r²SCAN+rVV10": 7.19, "HSE06-D3(BJ)": 7.95}}, {"state": "the adsorbed complex", "is": "a minimum off the path, the lowest that was found with the gas whole, which may lie at another site", "energy_eV": -1.57, "lengths_Å": {"O125–H124": 3.33, "F123–H124": 1.06, "O125–H126": 0.98, "H124–N103": 1.39, "H126–N78": 1.96}, "stiff_vibrations_per_cm": [1303, 1592, 1647, 1738, 3332, 3467, 3520, 3614], "bonded_neighbours_Å": {"N78": "H102 1.02, Si54 1.73, Si60 1.73", "N103": "H112 1.02, H113 1.02, Si80 1.78", "F123": "H124 1.06", "H124": "F123 1.06", "O125": "H127 0.97, H126 0.98", "H126": "O125 0.98"}, "bader_charges_e": {"N78": -1.98, "N103": -1.58, "F123": -0.81, "H124": 0.68, "O125": -1.33, "H126": 0.64, "sum over the atoms from the gas": -0.15}, "gap_eV": {"r²SCAN+rVV10": 4.33, "HSE06-D3(BJ)": 4.99}, "dipole_e_Å": 0.18}, {"state": "the path's start", "is": "a minimum", "energy_eV": -1.23, "lengths_Å": {"Si79–F123": 3.83, "O125–H124": 1.58, "N69–H126": 2.6, "F123–H124": 0.97, "O125–H126": 1.04, "Si79–N69": 1.93, "Si79–N104": 1.9}, "other_bonds_since_the_reactants": "Si79–O125 formed"}, {"state": "saddle 1", "is": "a saddle", "energy_eV": -0.5, "lengths_Å": {"Si79–F123": 3.8, "O125–H124": 1.6, "N69–H126": 1.46, "F123–H124": 0.96, "O125–H126": 1.13, "Si79–N69": 2.25, "Si79–N104": 1.89}, "angles_deg": {"H124–F123–Si79": 35, "N69–Si79–F123": 84, "N104–Si79–F123": 52, "F123–H124–O125": 166, "H126–O125–H124": 110, "O125–H126–N69": 141, "Si79–N69–H126": 63}, "imaginary_wavenumber_per_cm": 905, "stiff_vibrations_per_cm": [1454, 1618, 1872, 2845, 3213, 3284, 3440], "bonded_neighbours_Å": {"N69": "Si81 1.69, Si51 1.75, Si79 2.25", "Si79": "F119 1.61, F118 1.64, F121 1.65, O125 1.88, N104 1.89, N69 2.25", "N104": "H114 1.02, H111 1.03, Si81 1.82, Si79 1.89", "F123": "H124 0.96", "H124": "F123 0.96", "O125": "H127 1.01, H126 1.13, Si79 1.88", "H126": "O125 1.13"}, "bader_charges_e": {"N69": -2.17, "Si79": 3.24, "N104": -1.78, "F123": -0.82, "H124": 0.77, "O125": -1.4, "H126": 0.61}, "gap_eV": {"r²SCAN+rVV10": 3.96, "HSE06-D3(BJ)": 4.6}, "dipole_e_Å": 0.3}, {"state": "intermediate 1", "is": "a minimum", "energy_eV": -1.78, "lengths_Å": {"Si79–F123": 3.65, "O125–H124": 1.45, "N69–H126": 1.01, "F123–H124": 1.0, "O125–H126": 2.41, "Si79–N69": 2.91, "Si79–N104": 1.89}, "stiff_vibrations_per_cm": [1308, 1620, 2615, 3213, 3387, 3399, 3504], "bonded_neighbours_Å": {"N69": "H126 1.01, Si81 1.69, Si51 1.72", "Si79": "F119 1.59, F121 1.65, F118 1.66, O125 1.72, N104 1.89", "N104": "H114 1.02, H111 1.03, Si81 1.83, Si79 1.89", "F123": "H124 1.00", "H124": "F123 1.00", "O125": "H127 0.98, Si79 1.72", "H126": "N69 1.01"}, "bader_charges_e": {"N69": -2.01, "Si79": 3.26, "N104": -1.78, "F123": -0.83, "H124": 0.77, "O125": -1.46, "H126": 0.47}, "gap_eV": {"r²SCAN+rVV10": 4.07, "HSE06-D3(BJ)": 4.72}, "dipole_e_Å": 0.16, "other_bonds_since_the_reactants": "Si79–O125 formed"}, {"state": "intermediate 2", "is": "a minimum", "energy_eV": -1.71, "lengths_Å": {"Si79–F123": 3.65, "O125–H124": 1.59, "N69–H126": 1.01, "F123–H124": 0.96, "O125–H126": 2.14, "Si79–N69": 3.41, "Si79–N104": 1.94}, "other_bonds_since_the_reactants": "Si79–O125 formed"}, {"state": "saddle 2", "is": "a saddle", "energy_eV": -1.06, "lengths_Å": {"Si79–F123": 2.06, "O125–H124": 1.28, "N69–H126": 1.02, "F123–H124": 1.1, "O125–H126": 1.96, "Si79–N69": 3.53, "Si79–N104": 1.92}, "angles_deg": {"H124–F123–Si79": 73, "N69–Si79–F123": 106, "N104–Si79–F123": 82, "F123–H124–O125": 140, "H126–O125–H124": 133, "O125–H126–N69": 156, "Si79–N69–H126": 48}, "imaginary_wavenumber_per_cm": 400, "stiff_vibrations_per_cm": [1312, 1575, 1877, 3097, 3444, 3464, 3755], "bonded_neighbours_Å": {"N69": "H126 1.02, Si81 1.69, Si51 1.72", "Si79": "F119 1.62, F121 1.63, F118 1.63, F123 2.06, O125 1.86, N104 1.92", "N104": "H114 1.02, H111 1.04, Si81 1.83, Si79 1.92", "F123": "H124 1.10, Si79 2.06", "H124": "F123 1.10", "O125": "H127 0.97, Si79 1.86", "H126": "N69 1.02"}, "bader_charges_e": {"N69": -2.02, "Si79": 3.26, "N104": -1.74, "F123": -0.79, "H124": 0.69, "O125": -1.39, "H126": 0.48}, "gap_eV": {"r²SCAN+rVV10": 4.07, "HSE06-D3(BJ)": 4.74}, "dipole_e_Å": 0.04}, {"state": "the path's end", "is": "a minimum", "energy_eV": -2.0, "lengths_Å": {"Si79–F123": 1.62, "O125–H124": 0.97, "N69–H126": 1.02, "F123–H124": 2.71, "O125–H126": 2.27, "Si79–N69": 3.48, "Si79–N104": 1.96}, "stiff_vibrations_per_cm": [1556, 1584, 2957, 3448, 3474, 3487, 3757], "bonded_neighbours_Å": {"N69": "H126 1.02, Si81 1.69, Si51 1.73", "Si79": "F119 1.60, F123 1.62, F118 1.63, F121 1.63, N104 1.96", "N104": "H114 1.02, H111 1.05, Si81 1.81, Si79 1.96", "F123": "Si79 1.62", "H124": "O125 0.97", "O125": "H124 0.97, H127 0.98", "H126": "N69 1.02"}, "bader_charges_e": {"N69": -1.99, "Si79": 3.28, "N104": -1.75, "F123": -0.85, "H124": 0.65, "O125": -1.34, "H126": 0.46}, "gap_eV": {"r²SCAN+rVV10": 4.37, "HSE06-D3(BJ)": 5.04}, "dipole_e_Å": -0.05}, {"state": "the surface after the step", "is": "a minimum", "lengths_Å": {"N69–H126": 1.02}, "stiff_vibrations_per_cm": [1555, 3467, 3476, 3556], "bonded_neighbours_Å": {"N69": "H126 1.02, Si81 1.72, Si51 1.73", "N104": "H111 1.01, H114 1.01, Si81 1.73", "H126": "N69 1.02"}, "bader_charges_e": {"N69": -1.95, "N104": -1.65, "H126": 0.42}, "gap_eV": {"r²SCAN+rVV10": 4.04, "HSE06-D3(BJ)": 4.58}, "band_edges_from_the_vacuum_eV": {"r²SCAN+rVV10": {"highest_filled": -4.79, "lowest_empty": -0.76}, "HSE06-D3(BJ)": {"highest_filled": -5.45, "lowest_empty": -0.87}}, "dipole_e_Å": 0.68}, {"state": "the first leaving gas", "is": "a molecule of H₂O", "lengths_Å": {"O125–H124": 0.96}, "stiff_vibrations_per_cm": [1632, 3776, 3880], "bonded_neighbours_Å": {"H124": "O125 0.96", "O125": "H124 0.96, H127 0.96"}, "bader_charges_e": {"H124": 0.61, "O125": -1.22}, "homo_lumo_gap_eV": {"r²SCAN+rVV10": 7.2, "HSE06-D3(BJ)": 7.96}}, {"state": "the second leaving gas", "is": "a molecule of SiF₄", "lengths_Å": {"Si79–F123": 1.56}, "bonded_neighbours_Å": {"Si79": "F121 1.56, F119 1.56, F118 1.56, F123 1.56", "F123": "Si79 1.56"}, "bader_charges_e": {"Si79": 3.3, "F123": -0.82}, "homo_lumo_gap_eV": {"r²SCAN+rVV10": 10.5, "HSE06-D3(BJ)": 11.51}}]}, "structures": {"about": "Positions in Å of the reacting groups and the atoms that hold them, with the vacuum along +z. The minima and saddles are r²SCAN+rVV10's. The slab is periodic in its plane, so two bonded atoms may be printed a cell apart.", "the path's start": "Si51 1.67 11.82 11.39; N69 0.81 10.99 12.65; Si79 1.08 10.94 14.56; Si81 -0.87 11.16 12.75; N104 -0.82 10.90 14.53; H111 -1.28 11.65 15.04; H114 -1.25 10.04 14.85; F118 1.10 12.60 14.70; F119 1.10 10.68 16.18; F121 2.72 10.75 14.42; F123 -1.29 8.02 15.31; H124 -0.37 8.29 15.16; O125 0.91 8.92 14.48; H126 0.64 8.56 13.55; H127 1.76 8.37 14.68", "saddle 1": "Si51 1.69 11.81 11.38; N69 0.82 10.93 12.62; Si79 1.03 11.14 14.84; Si81 -0.86 11.14 12.76; N104 -0.83 10.96 14.57; H111 -1.44 11.67 14.99; H114 -1.20 10.06 14.89; F118 0.89 12.77 14.78; F119 1.00 10.91 16.44; F121 2.66 11.13 14.64; F123 -1.07 7.98 14.94; H124 -0.22 8.35 14.69; O125 1.04 9.31 14.43; H126 1.03 9.70 13.37; H127 1.82 8.68 14.59", "saddle 2": "Si51 1.70 11.85 11.29; N69 0.77 10.90 12.38; Si79 0.38 11.71 15.79; Si81 -0.85 11.13 12.77; N104 -0.85 10.86 14.58; H111 -1.79 11.21 14.87; H114 -0.86 9.86 14.76; F118 0.70 12.91 14.75; F119 -0.87 12.31 16.61; F121 1.49 12.11 16.92; F123 0.21 9.91 16.77; H124 1.06 9.82 16.08; O125 1.63 10.49 15.14; H126 1.29 10.63 13.21; H127 2.49 10.78 15.46", "the path's end": "Si51 1.69 11.84 11.31; N69 0.77 10.91 12.44; Si79 0.38 11.44 15.86; Si81 -0.86 11.12 12.81; N104 -1.00 10.87 14.59; H111 -1.89 11.37 14.83; H114 -1.17 9.88 14.77; F118 0.60 12.71 14.87; F119 -0.75 11.71 16.96; F121 1.66 11.87 16.78; F123 0.89 9.91 15.76; H124 3.15 11.37 15.44; O125 3.14 10.92 14.58; H126 1.33 10.63 13.24; H127 3.82 11.30 13.99"}, "run_times": ["search for the lowest product with the learned potential PET-MAD and D3(BJ), 4 runs (120 to 127 atoms): 470 to 585 s each on 16 vCPUs (AMD EPYC, Intel Xeon).", "relaxations with the learned potential PET-MAD and D3(BJ) (122 atoms): 803 s on 8 vCPUs (AMD EPYC).", "search for the step's paths with the learned potential PET-MAD and D3(BJ) (127 atoms): 4,970 s on 16 vCPUs (Intel Xeon).", "starts for a second search with the learned potential PET-MAD and D3(BJ) (127 atoms): 391 s on 8 vCPUs (Intel Xeon).", "searches for saddles and their ends with a learned potential, and not DFT (127 atoms): 230 s on one shared H100.", "single points on a second search's paths with the learned potential PET-MAD and D3(BJ) (127 atoms): 224 s on 4 vCPUs (Intel Xeon).", "first guesses at the step's saddles with the learned potential PET-MAD and D3(BJ) (124 atoms): 458 s on 16 vCPUs (AMD EPYC).", "relaxations with a learned potential, and not DFT (119 atoms): 30 s on one shared H100.", "checks of the proposed structures with the learned potential PET-MAD and D3(BJ) (124 atoms): 61 s on 8 vCPUs (AMD EPYC).", "search for adsorbed complexes with the learned potential PET-MAD and D3(BJ), 3 runs (127 atoms): 716 to 1,103 s each on 16 vCPUs (AMD EPYC).", "single points of a molecule or a capped cluster in HSE06-D3(BJ), ωB97M-V, r²SCAN+rVV10, in a triple-zeta basis, in PySCF, 6 runs (2 to 19 atoms): 10 to 128 s each on 8 vCPUs (AMD EPYC, Intel Xeon).", "single points of a molecule or a capped cluster in HSE06-D3(BJ), ωB97M-V, r²SCAN+rVV10, in a triple-zeta basis, in PySCF, 5 runs (24 atoms): 161 to 207 s each on 16 vCPUs (AMD EPYC, Intel Xeon)."]}